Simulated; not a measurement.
{"material": "Pm-3m LaPb₃(110) on Fm-3m VN(100)", "family": "joints between two conductors", "design": {"substrate": "VN", "film": "LaPb3", "fit": 1}, "method": "One abrupt interface between two stoichiometric slabs in vacuum, at 0 K, with the film strained to the substrate. Indices are on the axes of each space group's standard setting. Each crystal was relaxed beforehand in r²SCAN+rVV10 in VASP. The learned potential PET-MAD ranked its faces and endings, and with D3 chose the arrangement, and but for magnetic metals and some other magnets set the film's thinning and inner displacements and each slab's far face, which DFT holds as they are. r²SCAN+rVV10 in our DFT code (PAW, 480 eV, dipole correction) relaxed up to 6 Å on each side of the interface, and the same atoms of each slab alone, for up to three pairs of endings. The values are those of the pair with the highest work of separation less the cost of its two cuts, which is the potential's less what the bare slabs gain in DFT.", "check_against_measurements": {"summary": "The works were compared with published values for 30 pairs. The 6 pairs of solid elements, whose values rest on estimated surface energies, were 0.27 J/m² off (root mean square), but the 24 of a metal on a carbide, nitride or boride, mostly measured as liquid drops and then raised by 28% (the median by which the solid metals' calculated surface energies exceed their liquids' measured surface tensions), were 1.3 J/m² too high on average, and their differences hardly beat predicting none (1.15 against 1.26 J/m²). The work functions of 41 faces, nearly all of elements, were 0.31 eV off, and 0.11 eV too low on average. Works between other compounds, and the distance, are unchecked. About a fifth of the library was added after this comparison: most of its magnets, ordered alloys and semimetals, every crystal of over 24 atoms, and those with Pr, Nd or a noble gas.", "properties": {"work of separation": {"bar": "missed, with an error in a change of 1.18 J/m², against a bar of 0.45 and 1.44 for predicting no change", "least_change_taken_as_resolved": "1.45 J/m²"}, "contact potential": {"bar": "missed, with an error in a change of 0.41 eV, against a bar of 0.30 and 0.82 for predicting no change", "least_change_taken_as_resolved": "0.45 eV"}}}, "warnings": ["VN is taken to have no magnetic order, and so has no spin here, whether or not r²SCAN would give it a moment.", "Nothing tests how far the two crystals would react in time, or whether this interface could be grown. Other faces, endings or oxygen contents can give very different values."], "substrate": {"formula": "VN", "space_group": "Fm-3m", "lattice_lengths_A": [4.099, 4.099, 4.099], "face": "(100)", "cells_in_the_ending": 1, "outer_planes_before_relaxing": "VN, VN at 2.0 Å", "on_the_relaxed_bare_face": "each element's outermost atom lies at a depth of 0.0 Å for N and 0.3 Å for V", "bare_work_function_eV": 3.76}, "film": {"formula": "LaPb3", "space_group": "Pm-3m", "lattice_lengths_A": [4.921, 4.921, 4.921], "face": "(110)", "cells_in_the_ending": 1, "outer_planes_before_relaxing": "LaPb, Pb₂ at 1.7 Å", "on_the_relaxed_bare_face": "each element's outermost atom lies at a depth of 0.0 Å for Pb and 0.4 Å for La", "note": "The lattice lengths are the unstrained crystal's, and the bare levels the strained film's.", "bare_work_function_eV": 3.26}, "fit": "3 cells of LaPb₃(110) on 12 of VN(100), with [1-11] along [011], in 100.8 Å² and 192 atoms; the film is strained by +2.0% and −3.8% in the plane and +1.6% along its normal", "values": {"work_of_separation_J_per_m2": 1.23, "shortest_distance_across_A": 2.46, "contact_potential_eV": -0.5}, "standard_errors": {}, "definitions": {"work_of_separation_J_per_m2": "The energy to part the interface into two relaxed slabs, with the film still strained.", "shortest_distance_across_A": "The shortest distance between an atom of the substrate and one of the film.", "contact_potential_eV": "The film's work function less the substrate's, on the bare faces that join."}, "search": ["the learned potential PET-MAD, with D3's dispersion, relaxed 30 placings of 3 pairs of endings, and has a work of separation of 1.30 J/m² for this one", "VN ends, before relaxing and in one cell of its face, in VN, VN at 2.0 Å", "LaPb₃ ends, before relaxing and in one cell of its face, in LaPb, Pb₂ at 1.7 Å"], "other_endings": ["in the same DFT with LaPb₃ ending in Pb₂, LaPb at 1.7 Å, which ranks 0.36 J/m² behind: contact potential +0.23 eV and work of separation 0.87 J/m², with a bare work function of 3.99 eV for LaPb₃ and Pb–V nearest across (its joined cell's furthest atom, of Pb, moved 0.29 Å)", "in the same DFT with LaPb₃ ending in Pb, LaPb at 1.7 Å (the cut goes through a plane of Pb₂, and leaves it partly filled, with Pb), which ranks 0.46 J/m² behind: contact potential +0.13 eV and work of separation 0.77 J/m², with a bare work function of 3.89 eV for LaPb₃ and Pb–N nearest across (its joined cell's furthest atom, of Pb, moved 1.32 Å; less sure, for a rearranged joined cell)"], "bonding": "shortest distance across 2.46 Å (La–N, the film's atom first); contacts within 1.17 times their covalent radii and 0.7 Å of both atoms' shortest: La–N 5.0 per nm² at 2.46–3.09 Å, Pb–V 4.0 per nm² at 3.05–3.18 Å, La–V 3.0 per nm² at 3.17–3.23 Å", "structure": {"cell_A": [[8.696, 0.0, 0.0], [0.0, 11.595, 0.0], [0.0, 0.0, 38.4]], "symbols": "V N V N V N V N V N V N V N V N V N V N V N V N V N V N V N V N V N V N V N V N V N V N V N V N V N V N V N V N V N V N V N V N V N V N V N V N V N V N V N V N V N V N V N V N V N V N V N V N V N V N V N V N V N V N V N V N V N V N V N V N V N V N V N V N V N V N V N V N V N V N V N V N Pb Pb La Pb Pb Pb La Pb Pb Pb La Pb Pb Pb La Pb Pb Pb La Pb Pb Pb La Pb Pb Pb La Pb Pb Pb La Pb Pb Pb La Pb Pb Pb La Pb Pb Pb La Pb Pb Pb La Pb", "substrate_atoms": 144, "positions_from_the_learned_potential_A": [[1.45, 1.45, 6.93], [0.0, 2.9, 6.68], [0.0, 11.59, 8.73], [1.45, 1.45, 8.84], [1.45, 1.45, 10.87], [0.0, 0.0, 10.87], [0.31, 11.55, 12.79], [1.66, 1.45, 12.93], [1.64, 1.5, 15.06], [0.22, 11.56, 14.89], [0.28, 0.02, 16.82], [1.69, 1.36, 17.16], [1.45, 4.35, 6.93], [0.0, 5.8, 6.68], [0.0, 2.9, 8.73], [1.45, 4.35, 8.84], [1.45, 4.35, 10.87], [-0.0, 2.9, 10.87], [0.22, 2.93, 12.81], [1.67, 4.28, 12.95], [1.65, 4.2, 15.17], [0.15, 2.91, 14.95], [0.24, 2.72, 16.9], [1.65, 4.28, 17.13], [1.45, 7.25, 6.93], [0.0, 8.7, 6.68], [0.0, 5.79, 8.73], [1.45, 7.24, 8.84], [1.45, 7.25, 10.87], [-0.0, 5.8, 10.87], [0.31, 5.71, 12.8], [1.66, 7.23, 12.93], [1.62, 7.27, 15.05], [0.24, 5.73, 14.92], [0.05, 5.89, 16.9], [1.6, 7.16, 17.15], [1.45, 10.15, 6.93], [0.0, 0.0, 6.68], [0.0, 8.69, 8.73], [1.45, 10.14, 8.84], [1.45, 10.15, 10.87], [-0.0, 8.7, 10.87], [0.23, 8.73, 12.82], [1.69, 10.09, 12.9], [1.61, 9.98, 14.96], [0.13, 8.69, 14.9], [0.23, 8.61, 16.85], [1.64, 10.1, 16.92], [4.35, 1.45, 6.93], [2.9, 2.9, 6.68], [2.9, 11.59, 8.73], [4.35, 1.45, 8.84], [4.35, 1.45, 10.87], [2.9, -0.0, 10.87], [3.11, 11.54, 12.82], [4.54, 1.43, 12.92], [4.45, 1.38, 15.03], [3.05, 11.54, 14.92], [3.19, 11.58, 16.86], [4.58, 1.4, 17.04], [4.35, 4.35, 6.93], [2.9, 5.8, 6.68], [2.9, 2.9, 8.73], [4.35, 4.35, 8.84], [4.35, 4.35, 10.87], [2.9, 2.9, 10.87], [3.21, 2.94, 12.79], [4.59, 4.34, 12.94], [4.62, 4.4, 15.08], [3.13, 2.91, 14.94], [3.07, 2.7, 16.92], [4.54, 4.35, 17.1], [4.35, 7.25, 6.93], [2.9, 8.7, 6.68], [2.9, 5.79, 8.73], [4.35, 7.24, 8.84], [4.35, 7.25, 10.87], [2.9, 5.8, 10.87], [3.08, 5.68, 12.81], [4.52, 7.19, 12.94], [4.46, 7.18, 15.11], [3.04, 5.74, 14.95], [3.19, 5.84, 16.88], [4.55, 7.28, 17.15], [4.35, 10.15, 6.93], [2.9, 0.0, 6.68], [2.9, 8.69, 8.73], [4.35, 10.14, 8.84], [4.35, 10.15, 10.87], [2.9, 8.7, 10.87], [3.24, 8.69, 12.78], [4.59, 10.15, 12.93], [4.61, 10.18, 15.06], [3.13, 8.68, 14.89], [2.93, 8.58, 16.85], [4.52, 10.06, 17.13], [7.25, 1.45, 6.93], [5.8, 2.9, 6.68], [5.8, 11.59, 8.73], [7.25, 1.45, 8.84], [7.25, 1.45, 10.87], [5.8, -0.0, 10.87], [6.08, 0.08, 12.79], [7.5, 1.44, 12.95], [7.5, 1.42, 15.13], [5.99, 0.05, 14.9], [5.88, 11.5, 16.85], [7.43, 1.4, 17.17], [7.25, 4.35, 6.93], [5.8, 5.8, 6.68], [5.8, 2.9, 8.73], [7.25, 4.35, 8.84], [7.25, 4.35, 10.87], [5.8, 2.9, 10.87], [6.06, 2.82, 12.81], [7.42, 4.35, 12.93], [7.36, 4.4, 15.07], [6.0, 2.87, 14.97], [6.05, 3.05, 16.91], [7.47, 4.35, 17.11], [7.25, 7.25, 6.93], [5.8, 8.7, 6.68], [5.8, 5.79, 8.73], [7.25, 7.24, 8.84], [7.25, 7.25, 10.87], [5.8, 5.8, 10.87], [6.05, 5.88, 12.8], [7.49, 7.23, 12.92], [7.5, 7.17, 15.03], [5.98, 5.84, 14.93], [5.97, 5.75, 16.92], [7.39, 7.31, 17.04], [7.25, 10.15, 6.93], [5.8, 0.0, 6.68], [5.8, 8.69, 8.73], [7.25, 10.14, 8.84], [7.25, 10.15, 10.87], [5.8, 8.7, 10.87], [6.0, 8.61, 12.81], [7.42, 10.14, 12.91], [7.34, 10.2, 15.02], [5.97, 8.66, 14.92], [6.12, 8.85, 16.83], [7.5, 10.19, 17.09], [1.51, 1.57, 31.71], [4.65, 11.16, 31.72], [1.62, 10.23, 29.9], [7.42, 0.57, 30.23], [4.53, 11.18, 28.27], [1.62, 1.56, 28.26], [7.42, 0.57, 26.5], [1.63, 10.23, 26.5], [1.62, 1.54, 24.73], [4.53, 11.2, 24.73], [1.62, 10.24, 23.09], [7.4, 0.56, 23.02], [4.44, 11.24, 21.09], [1.61, 1.5, 21.19], [7.4, 0.58, 19.59], [1.61, 10.2, 19.54], [4.41, 5.44, 31.71], [7.55, 3.43, 31.72], [4.52, 2.5, 29.9], [1.62, 4.43, 30.23], [7.43, 3.45, 28.27], [4.52, 5.42, 28.26], [1.62, 4.43, 26.5], [4.53, 2.5, 26.5], [4.52, 5.41, 24.73], [7.42, 3.47, 24.73], [4.52, 2.5, 23.06], [1.62, 4.43, 23.02], [7.4, 3.49, 21.18], [4.56, 5.37, 21.14], [1.62, 4.46, 19.57], [4.45, 2.54, 19.62], [7.31, 9.3, 31.71], [1.75, 7.3, 31.72], [7.42, 6.37, 29.9], [4.52, 8.3, 30.23], [1.64, 7.32, 28.27], [7.42, 9.29, 28.26], [4.52, 8.3, 26.5], [7.42, 6.37, 26.5], [7.42, 9.27, 24.73], [1.63, 7.33, 24.73], [7.4, 6.36, 23.07], [4.55, 8.32, 23.01], [1.65, 7.39, 21.24], [7.48, 9.21, 21.12], [4.55, 8.28, 19.53], [7.48, 6.31, 19.66]], "relaxed_positions_A": [[1.45, 1.45, 6.93], [0.0, 2.9, 6.68], [0.0, 11.59, 8.73], [1.45, 1.45, 8.84], [1.45, 1.45, 10.87], [0.0, 0.0, 10.87], [0.1, 11.53, 12.83], [1.44, 1.47, 12.94], [1.44, 1.56, 15.04], [0.03, 11.58, 14.94], [0.14, -0.01, 16.86], [1.45, 1.43, 17.12], [1.45, 4.35, 6.93], [0.0, 5.8, 6.68], [0.0, 2.9, 8.73], [1.45, 4.35, 8.84], [1.45, 4.35, 10.87], [0.0, 2.9, 10.87], [-0.03, 3.01, 12.83], [1.47, 4.26, 12.97], [1.46, 4.17, 15.17], [-0.07, 2.91, 14.98], [-0.13, 2.92, 16.91], [1.45, 4.33, 17.18], [1.45, 7.25, 6.93], [0.0, 8.7, 6.68], [0.0, 5.79, 8.73], [1.45, 7.24, 8.84], [1.45, 7.25, 10.87], [0.0, 5.8, 10.87], [0.09, 5.73, 12.85], [1.44, 7.27, 12.91], [1.45, 7.25, 14.99], [0.06, 5.74, 14.96], [-0.05, 5.99, 16.91], [1.42, 7.26, 17.09], [1.45, 10.15, 6.93], [0.0, 0.0, 6.68], [0.0, 8.69, 8.73], [1.45, 10.14, 8.84], [1.45, 10.15, 10.87], [0.0, 8.7, 10.87], [-0.05, 8.82, 12.84], [1.49, 10.05, 12.93], [1.44, 10.01, 14.99], [-0.06, 8.7, 14.94], [-0.12, 8.74, 16.87], [1.41, 10.14, 17.05], [4.35, 1.45, 6.93], [2.9, 2.9, 6.68], [2.9, 11.59, 8.73], [4.35, 1.45, 8.84], [4.35, 1.45, 10.87], [2.9, 0.0, 10.87], [2.74, 11.53, 12.85], [4.31, 1.39, 12.94], [4.33, 1.41, 15.05], [2.84, 11.58, 14.95], [2.95, 11.55, 16.87], [4.38, 1.38, 17.09], [4.35, 4.35, 6.93], [2.9, 5.8, 6.68], [2.9, 2.9, 8.73], [4.35, 4.35, 8.84], [4.35, 4.35, 10.87], [2.9, 2.9, 10.87], [3.04, 2.83, 12.83], [4.35, 4.36, 12.93], [4.4, 4.43, 15.07], [2.97, 2.9, 14.96], [2.89, 2.72, 16.94], [4.32, 4.31, 17.16], [4.35, 7.25, 6.93], [2.9, 8.7, 6.68], [2.9, 5.79, 8.73], [4.35, 7.24, 8.84], [4.35, 7.25, 10.87], [2.9, 5.8, 10.87], [2.72, 5.72, 12.85], [4.32, 7.17, 12.96], [4.29, 7.17, 15.13], [2.84, 5.74, 14.97], [3.06, 5.74, 16.9], [4.33, 7.25, 17.18], [4.35, 10.15, 6.93], [2.9, 0.0, 6.68], [2.9, 8.69, 8.73], [4.35, 10.14, 8.84], [4.35, 10.15, 10.87], [2.9, 8.7, 10.87], [3.07, 8.63, 12.82], [4.36, 10.17, 12.94], [4.36, 10.17, 15.06], [2.95, 8.67, 14.93], [2.71, 8.74, 16.87], [4.31, 10.01, 17.21], [7.25, 1.45, 6.93], [5.8, 2.9, 6.68], [5.8, 11.59, 8.73], [7.25, 1.45, 8.84], [7.25, 1.45, 10.87], [5.8, 0.0, 10.87], [5.83, 0.15, 12.82], [7.31, 1.47, 12.94], [7.27, 1.42, 15.1], [5.79, 0.03, 14.95], [5.63, 11.45, 16.88], [7.24, 1.41, 17.18], [7.25, 4.35, 6.93], [5.8, 5.8, 6.68], [5.8, 2.9, 8.73], [7.25, 4.35, 8.84], [7.25, 4.35, 10.87], [5.8, 2.9, 10.87], [5.75, 2.83, 12.86], [7.2, 4.38, 12.93], [7.21, 4.41, 15.06], [5.79, 2.89, 14.98], [5.78, 2.98, 16.92], [7.28, 4.35, 17.16], [7.25, 7.25, 6.93], [5.8, 8.7, 6.68], [5.8, 5.79, 8.73], [7.25, 7.24, 8.84], [7.25, 7.25, 10.87], [5.8, 5.8, 10.87], [5.79, 5.92, 12.84], [7.3, 7.26, 12.91], [7.31, 7.18, 15.01], [5.81, 5.85, 14.96], [5.81, 5.66, 16.93], [7.19, 7.28, 17.07], [7.25, 10.15, 6.93], [5.8, 0.0, 6.68], [5.8, 8.69, 8.73], [7.25, 10.14, 8.84], [7.25, 10.15, 10.87], [5.8, 8.7, 10.87], [5.73, 8.65, 12.85], [7.19, 10.18, 12.93], [7.2, 10.22, 15.05], [5.78, 8.66, 14.95], [5.92, 8.76, 16.84], [7.24, 10.25, 17.19], [1.29, 1.52, 31.78], [4.43, 11.11, 31.79], [1.4, 10.18, 29.96], [7.2, 0.51, 30.3], [4.32, 11.13, 28.34], [1.4, 1.5, 28.33], [7.2, 0.52, 26.57], [1.41, 10.18, 26.57], [1.4, 1.49, 24.8], [4.31, 11.14, 24.8], [1.4, 10.18, 23.18], [7.2, 0.5, 23.1], [4.26, 11.16, 21.22], [1.44, 1.46, 21.33], [7.24, 0.62, 19.57], [1.42, 10.17, 19.63], [4.19, 5.38, 31.78], [7.33, 3.38, 31.79], [4.3, 2.45, 29.96], [1.41, 4.38, 30.3], [7.22, 3.4, 28.34], [4.3, 5.37, 28.33], [1.41, 4.38, 26.57], [4.31, 2.45, 26.57], [4.3, 5.35, 24.8], [7.21, 3.41, 24.8], [4.33, 2.43, 23.16], [1.4, 4.38, 23.13], [7.16, 3.46, 21.32], [4.33, 5.3, 21.29], [1.39, 4.37, 19.64], [4.25, 2.47, 19.66], [7.09, 9.25, 31.78], [1.53, 7.24, 31.79], [7.2, 6.32, 29.96], [4.31, 8.24, 30.3], [1.42, 7.26, 28.34], [7.2, 9.23, 28.33], [4.31, 8.25, 26.57], [7.21, 6.32, 26.57], [7.2, 9.22, 24.8], [1.41, 7.28, 24.8], [7.18, 6.34, 23.16], [4.3, 8.26, 23.09], [1.38, 7.3, 21.33], [7.25, 9.19, 21.21], [4.29, 8.17, 19.56], [7.25, 6.28, 19.66]], "largest_force_eV_per_A": 0.065}, "run_times": ["structure search with the learned potential PET-MAD and D3 (192 atoms): 417 s on 16 vCPUs (AMD EPYC).", "r²SCAN+rVV10 relaxation of a slab in our DFT code, 10 runs (48 to 192 atoms): 49 to 3,628 s each on 16 vCPUs (Intel Xeon).", "r²SCAN+rVV10 single point of a slab in our DFT code, 3 runs (192 atoms): 203 to 529 s each on 60 vCPUs (AMD EPYC, Intel Xeon).", "r²SCAN+rVV10 single point of a slab in our DFT code, 4 runs (48 to 144 atoms): 61 to 159 s each on 16 vCPUs (Intel Xeon)."]}